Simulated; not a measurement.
{"formula": "Nb2CoP", "space_group": "P2_1/m", "property": "orbital make-up of the electronic states", "method": {"name": "r²SCAN, with Löwdin's projections of the states", "program": "our DFT code", "known_error": "In our tests on 61 crystals, our DFT code and VASP agreed within 0.05 eV on a centre and 1 point on a share nine times in ten, but another choice of orbitals often changes a share by 10 to 60% of itself, and typically moves a centre by 0.1 eV, or by 0.3 for an early metal's d and 0.7 for a metal's p."}, "notes": ["Our DFT code projects the states on free atoms' orbitals, made orthogonal by Löwdin's method, and our own script averages over energy, so counts and shares are approximate.", "A shell's centre is the mean energy of the middle 80% of its filled states, over all its element's atoms, and its marks are the means around their 10% and 90% points. Its count includes its share of the bonds, so a formally empty shell has one too.", "Energies are from the Fermi level, and states are counted down to −12 eV, or −17 for Nb 4d and P 3p. A shell may have gaps between its marks, so its centre is a mean and needn't be a level. Weight in a distant band can pull a mark far out, and the centre too.", "Densities of states are of both spins, and are converged to about 5%, except beside narrow peaks and in dips. Those at the Fermi level are averaged over about 0.1 eV, so beside a steep edge they take in its tail.", "The rest of the states lies in shells that aren't named, such as most elements' outer s, or in no orbital, as between the atoms. Most metals' empty p shells aren't projected on, so their neighbours' counts and shares take in part of that weight.", "The remaining notes are on the crystal's structure and ground state.", "r²SCAN puts the magnetic metals Cr, Fe and Co too low in energy beside many of their compounds, so one that has been made can seem unstable, most of all where that element is among its competing phases.", "r²SCAN can give a metal moments that are too large, or that the real one lacks, and can choose the wrong order."], "caution": "The crystal's structure or ground state is in some doubt; see the notes after the results.", "structure": {"cell": {"a": 4.967, "b": 3.515, "c": 7.062, "beta": 110.52}, "sites": [["Nb", "2e", 0.225, 0.25, 0.4262], ["Nb", "2e", 0.7247, 0.25, 0.9264], ["Co", "2e", 0.6439, 0.25, 0.2925], ["P", "2e", 0.144, 0.25, 0.7866]], "relaxed_in": "r²SCAN", "starting_structure": "a calculated one from the Alexandria database"}, "values": {"filled_shells": {"Nb 4d": {"electrons_per_atom": 4.3, "centre_eV": -2.71, "lower_mark_eV": -6.3, "upper_mark_eV": -0.7}, "Co 3d": {"electrons_per_atom": 7.8, "centre_eV": -2.2, "lower_mark_eV": -4.2, "upper_mark_eV": -0.7}, "P 3p": {"electrons_per_atom": 3.6, "centre_eV": -5.13, "lower_mark_eV": -6.7, "upper_mark_eV": -1.8}}, "states_at_the_fermi_level_per_eV_per_atom": 0.53, "mean_states_per_eV_per_atom_in_ranges_from_the_fermi_level": {"−1.5 to 0 eV": 0.85, "−0.3 to 0 eV": 0.6, "0 to 0.3 eV": 0.56, "0 to 1.5 eV": 0.61}, "shares_at_the_fermi_level_percent": {"Nb 4d": 52, "Co 3d": 38, "P 3p": 4, "the rest": 6}, "states_at_the_fermi_level_per_eV_per_atom_of_its_element": {"Nb 4d": 0.55, "Co 3d": 0.8, "P 3p": 0.082}}, "ground_state": {"method": "r²SCAN", "program": "our DFT code", "energy_above_hull_meV_per_atom": 13, "magnetic_order": "ferromagnetic", "kind_of_order_is_decided_in_this_method": false}, "notes_on_the_results": {"notes": ["Within 1.5 eV of the Fermi level the density of states, per eV and atom and averaged over about 0.1 eV, is highest (1.10) at −1.25 eV. Within 1.5 eV of the Fermi level it is lowest (0.52) at +0.80 eV.", "The remaining notes are on the crystal's structure and ground state.", "The magnetic order is undecided, since the lowest states are too close to rank with confidence."]}, "run_times": {"this_property": ["Our DFT code, r²SCAN single point with density of states (8 atoms, 480 k-points, 2,660-point k-mesh for the density of states, spin-polarised): 82 s on 16 vCPUs (AMD EPYC)."]}}